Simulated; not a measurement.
{"formula": "Co8PdS8", "space_group": "Fm-3m", "property": "plasma frequency and Fermi velocity", "method": {"name": "r²SCAN", "program": "The DFT code and BoltzTraP2 26.3.1", "known_error": "In our tests on 28 metals, its plasma frequencies missed the measured ones by 13% in the median and were mostly too high, most of all in the magnets Fe and FeSn, at 1.7 and 2.6 times the measured."}, "notes": ["BoltzTraP2 interpolated the bands from 102 irreducible k-points. The sums over the Fermi surface are at 300 K, without spin–orbit coupling. The plasma frequency is Drude's, unscreened. All electrons are taken to have one mean free path λ, which isn't calculated. Correlations that make electrons heavier are left out.", "These are the figures of the magnetic order that is given, and can change much with that order."], "caution": "The crystal's structure or ground state is in some doubt; see the notes after the results.", "structure": {"cell": {"a": 9.933}, "sites": [["Co", "32f", 0.3736, 0.3736, 0.3736], ["Pd", "4a", 0, 0, 0], ["S", "8c", 0.25, 0.25, 0.25], ["S", "24e", 0.2493, 0, 0]], "relaxed_in": "r²SCAN", "starting_structure": "a calculated one from the Open Quantum Materials Database"}, "values": {"plasma_frequency_eV": 2.22, "rms_fermi_velocity_1e5_m_per_s": 2.61, "resistivity_times_mean_free_path_1e-16_ohm_m2": 26.9}, "ground_state": {"method": "r²SCAN", "program": "dft", "energy_above_hull_meV_per_atom": 53, "magnetic_order": "antiferromagnetic", "kind_of_order_is_decided_in_this_method": false}, "notes_on_the_results": {"notes": ["On their own k-mesh, these sums have 0.40 states per eV and atom at the Fermi level.", "The remaining notes are on the crystal's structure and ground state.", "The magnetic order is undecided, since the lowest states are too close to rank with confidence. DFT often gives a metal weak moments that the real one lacks, so this one's may not be real."]}, "run_times": {"this_property": ["r²SCAN single point with band energies, 3 runs (17 atoms, 7×7×7 k-mesh, spin-polarised): from 43 s (bands at 40 k-points) to 1.7 min (bands at 320 k-points) on 16 vCPUs (AMD EPYC), summing to 3.1 min.", "BoltzTraP2, band interpolation and Boltzmann transport, 2 runs (17 atoms): 5 s (14 bands, 40 irreducible k-points) and 5 s (16 bands, 102 irreducible k-points) on 4 vCPUs (AMD EPYC).", "Together these used 51 vCPU-minutes."]}}